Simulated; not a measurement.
{"formula": "Cu2ZnGeS4", "space_group": "I-42m", "property": "surface energy and band edges", "of": {"face": "(1 1 2)", "terminations": ["Cu2ZnGe, with 4 S at 0.76 Å beneath it as cut", "4 S, with Cu2ZnGe at 0.76 Å beneath it as cut"]}, "method": {"name": "r²SCAN on a slab", "program": "dft"}, "notes": ["The cut breaks 4.1 Cu–S (2.28 Å), 2.1 Ge–S (2.26 Å) and 2.1 Zn–S (2.35 Å) bonds per nm², for the two new faces together.", "The slab's two sides differ, so its energy and stress are their means, and any pair of numbers is in the order of the terminations.", "The slab is bare and stoichiometric. A learned potential (PET-OMat) chose its cut.", "The remaining notes are on the crystal's structure and ground state.", "r²SCAN puts Cu's and Ag's filled d levels too high, so such a compound's gap is typically 0.6 to 1.1 eV too narrow, and can close."], "caution": "Some of these results are doubtful; see the notes after them.", "structure": {"cell": {"a": 5.28, "c": 10.626}, "sites": [["Cu", "4d", 0, 0.5, 0.25], ["Zn", "2a", 0, 0, 0], ["Ge", "2b", 0, 0, 0.5], ["S", "8i", 0.2422, 0.2422, 0.373]], "relaxed_in": "r²SCAN", "starting_structure": "a calculated one from the Materials Project", "slab": {"atoms": 48, "thickness_A": 18.3, "surface_cell": {"a": 6.49, "b": 7.47, "gamma": 90.0}}}, "values": {"mean_surface_energy_J_per_m2": null, "ionisation_energy_eV": null, "electron_affinity_eV": null}, "ground_state": {"method": "r²SCAN", "program": "dft", "energy_above_hull_meV_per_atom": 0, "magnetic_order": "none"}, "notes_on_the_results": {"notes": ["As cut, the slab has an electric field inside, from a polar cut or from charge that passes between its sides, and it wasn't relaxed. Another termination of this face needn't have one. Such a field tilts a slab's levels, and makes its energy depend on its thickness. So its figures are unreliable, and none is given as a value."], "on_the_method": {"known_error": "None applies, since it gives no value."}}, "run_times": {"this_property": ["The learned potential PET-OMat, screening and relaxations of candidate slabs, 4 runs (at most 128 atoms): from 41 s (1 face) to 3.8 min (13 faces) on 16 vCPUs (AMD EPYC), summing to 6.0 min.", "r²SCAN relaxation in a fixed cell, 8 runs (cell with vacuum): from 45 s (24 atoms, 25 k-points, 4 steps) to 18 min (80 atoms, 12 k-points, 4 steps) on 16 vCPUs (AMD EPYC), summing to 45 min.", "r²SCAN single point, 9 runs: from 11 s (8 atoms, 252 k-points) to 1.7 min (8 atoms, 1,584 k-points) on 4 vCPUs (AMD EPYC), summing to 5.3 min.", "r²SCAN single point, 16 runs: from 16 s (16 atoms, 120 k-points) to 7.0 min (80 atoms, 15 k-points, cell with vacuum) on 16 vCPUs, summing to 34 min.", "r²SCAN single point (80 atoms, 54 k-points, cell with vacuum): 6.7 min on 32 vCPUs (AMD EPYC).", "r²SCAN single point with band energies, 4 runs (cell with vacuum): from 75 s (32 atoms, 36 k-points, bands at 28 k-points) to 15 min (80 atoms, 18 k-points, bands at 18 k-points) on 16 vCPUs, summing to 32 min.", "r²SCAN single point with band energies, 2 runs (8 atoms, bands at 1 k-point): 4 s (5×5×5 k-mesh) and 4 s (147 k-points) on 4 vCPUs (AMD EPYC).", "HSE06 single point with band energies (8 atoms, 5×5×5 k-mesh, bands at 1 k-point): 34 s on 16 vCPUs (AMD EPYC).", "HSE06 single point, 3 runs (cell with vacuum): from 3.8 min (24 atoms, 9 k-points) to 20 min (48 atoms, 6 k-points) on 16 vCPUs (AMD EPYC), summing to 29 min.", "HSE06 single point, unfinished (48 atoms, 8 k-points, cell with vacuum): 5.0 h on 16 vCPUs (AMD EPYC).", "Together these used 123 vCPU-hours.", "These runs were for 6 cuts of its faces together."]}}